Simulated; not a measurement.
{"formula": "LaSc3S6", "space_group": "P2_1/m", "property": "large polarons", "method": {"name": "r²SCAN, by Fröhlich's model and Feynman's solution of it, from the band masses, the Born charges and the vibrations at Γ", "program": "dft", "known_error": "In our tests on six simple semiconductors and halides, the electrons' coupling lay within 20% of the value that follows from measurements in five (listed by Devreese, arXiv:cond-mat/0004497) and was half of it in CuCl (whose measured phonon we took from memory), and holes, edges of d or f bands and compounds of Pb, Bi or Po weren't tested."}, "notes": ["Masses are in electron masses, at the polar phonons' energy from each band edge, and α is the Fröhlich coupling. The model leaves out short-range forces, which can trap a carrier whatever its α."], "caution": "Some of these results are doubtful; see the notes after them.", "structure": {"cell": {"a": 10.72, "b": 3.838, "c": 10.926, "beta": 109.42}, "sites": [["La", "2e", 0.0553, 0.25, 0.2008], ["Sc", "2e", 0.1612, 0.25, 0.5912], ["Sc", "2e", 0.4513, 0.25, 0.3364], ["Sc", "2e", 0.6766, 0.25, 0.9986], ["S", "2e", 0.1286, 0.25, 0.9649], ["S", "2e", 0.3892, 0.25, 0.5536], ["S", "2e", 0.477, 0.25, 0.1117], ["S", "2e", 0.7189, 0.25, 0.7654], ["S", "2e", 0.7952, 0.25, 0.252], ["S", "2e", 0.9189, 0.25, 0.5847]], "relaxed_in": "r²SCAN", "starting_structure": "a calculated one from the Alexandria database"}, "values": {"electron_frohlich_coupling": 1.29, "electron_polaron_binding_meV": 57, "electron_polaron_mass_m_e": 1.0, "hole_frohlich_coupling": 1.13, "hole_polaron_binding_meV": 50, "hole_polaron_mass_m_e": 0.73, "mean_longitudinal_polar_phonon_meV": 43}, "ground_state": {"method": "r²SCAN", "program": "dft", "energy_above_hull_meV_per_atom": 32, "magnetic_order": "none"}, "notes_on_the_results": {"notes": ["ε∞ is 7.59 and ε₀ is 18.9, and 1/ε∞ − 1/ε₀, as a mean over directions, is 0.0786. The longitudinal polar modes that screen most lie between 38 and 48 meV.", "Electrons, at Γ: the conductivity mass is 0.79, and α uses ⟨√m⟩² = 0.85. Summed over the polar modes, α is 1.29, and with a mean phonon of 43 meV the length √(ħ/2mω) is 10.2 Å. The polaron is bound by 56.8 meV, and its mass is 1.0. By direction and band, the masses run from about 0.47 to 1.6 or more, so one mass stands for them only roughly.", "Holes, at Γ: the conductivity mass is 0.57, and α uses ⟨√m⟩² = 0.65. Summed over the polar modes, α is 1.13, and with a mean phonon of 44 meV the length √(ħ/2mω) is 11.6 Å. The polaron is bound by 49.9 meV, and its mass is 0.73. With the band's anisotropy, the coupling is taken to add to the polaron's mass as α = 1.33 would in a round band. By direction and band, the masses run from about 0.29 to 1.3 or more, so one mass stands for them only roughly.", "With so narrow a calculated gap, ε∞ and a light band's mass can be far off, and the polarons' values with them.", "The remaining notes are on the crystal's structure and ground state.", "At its size, the gap in r²SCAN is typically 20 to 40% too narrow, by our tests, and can be under half the real one."]}, "run_times": {"this_property": ["r²SCAN DFPT Γ-point phonons, permittivity and Born charges with their ground state (20 atoms, 56 k-points, further k-points of its own for the field's response): 3.0 min on 16 vCPUs (Intel Xeon).", "r²SCAN single point with band energies (20 atoms, 56 k-points, bands at 105 k-points): 39 s on 16 vCPUs (Intel Xeon).", "Together these used 59 vCPU-minutes."]}}